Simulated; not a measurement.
{"formula": "CuCoPdO4", "space_group": "Imma", "property": "orbital make-up of the electronic states", "method": {"name": "r²SCAN+U (U = 3 eV on Cu and 2.3 eV on Co), with Löwdin's projections of the states", "program": "our DFT code", "known_error": "In our tests on eleven compounds of Cr to Ni, VASP's U, which acts on other orbitals than our DFT code's, gave the d states 1 to 9 points more of the valence edge, in one made the lowest empty state another band's, and moved the d states' centre up by up to 0.4 eV and the anion's p down by up to 0.6 in the five where those were compared, while another choice of orbitals often changes a share by 10 to 60% of itself."}, "notes": ["Our DFT code projects the states on free atoms' orbitals, made orthogonal by Löwdin's method, and our own script averages over energy, so counts and shares are approximate.", "A shell's centre is the mean energy of the middle 80% of its filled states, over all its element's atoms, and its marks are the means around their 10% and 90% points. Its count includes its share of the bonds, so a formally empty shell has one too.", "What a shell has below the lowest energy that is counted, as in the 2s bands of N, O and F, is left out, so its count can be short.", "Energies are from the valence-band top, and states are counted down to −12 eV. A shell may have gaps between its marks, so its centre is a mean and needn't be a level. Weight in a distant band can pull a mark far out, and the centre too.", "The U lowers the filled states of the shell that it acts on and raises the empty ones, so these figures depend on its size.", "The shares of the highest filled and the lowest empty state are means over any states that are degenerate with them. Those within 0.3 eV can differ, since a flatter band nearby can outweigh that state.", "The rest of the states lies in shells that aren't named, such as most elements' outer s, or in no orbital, as between the atoms. Most metals' empty p shells aren't projected on, so their neighbours' counts and shares take in part of that weight.", "The remaining notes are on the crystal's structure and ground state.", "r²SCAN+U puts Cu's and Ag's filled d levels too high, so such a compound's gap is typically 0.8 to 1.5 eV too narrow, and can close."], "values": {"filled_shells": {"Cu 3d": {"electrons_per_atom": 9.7, "centre_eV": -1.25, "lower_mark_eV": -3.7, "upper_mark_eV": -0.3}, "Co 3d": {"electrons_per_atom": 7.2, "centre_eV": -2.7, "lower_mark_eV": -5.8, "upper_mark_eV": -1.2}, "Pd 4d": {"electrons_per_atom": 8.0, "centre_eV": -4.21, "lower_mark_eV": -7.1, "upper_mark_eV": -1.7}, "O 2p": {"electrons_per_atom": 4.9, "centre_eV": -4.54, "lower_mark_eV": -6.9, "upper_mark_eV": -1.3}}, "shares_within_0.3_eV_of_the_valence_band_top_percent": {"Cu 3d": 57, "O 2p": 28, "Co 3d": 6, "Pd 4d": 5, "the rest": 4}, "shares_within_0.3_eV_of_the_conduction_band_bottom_percent": {"Pd 4d": 42, "O 2p": 35, "Cu 3d": 8, "Co 3d": 4, "the rest": 11}, "shares_of_the_highest_filled_state_percent": {"Cu 3d": 67, "O 2p": 30, "the rest": 2}, "shares_of_the_lowest_empty_state_percent": {"Pd 4d": 43, "O 2p": 31, "Cu 3d": 13, "the rest": 14}}, "structure": {"cell": {"a": 5.736, "b": 6.026, "c": 8.331}, "sites": [["Cu", "4e", 0, 0.25, 0.6368], ["Co", "4c", 0.25, 0.25, 0.25], ["Pd", "4a", 0, 0, 0], ["O", "8h", 0, 0.0375, 0.2414], ["O", "8i", 0.233, 0.25, 0.0195]], "relaxed_in": "r²SCAN+U (U = 3 eV on Cu and 2.3 eV on Co)", "starting_structure": "a calculated one from the Alexandria database"}, "ground_state": {"method": "r²SCAN+U", "program": "our DFT code", "energy_above_hull_meV_per_atom": 36, "magnetic_order": "none"}, "run_times": {"this_property": ["Our DFT code, r²SCAN+U single point with density of states (14 atoms, 7×7×7 k-mesh, 13×13×13 k-mesh for the density of states): 35 s on 16 vCPUs (AMD EPYC)."]}}